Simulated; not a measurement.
{"formula": "MnV2O4", "space_group": "Fd-3m", "property": "the elastic constants, and the bulk, shear and Young's moduli", "method": {"name": "small strains, starting from the crystal as relaxed in r²SCAN+rVV10", "program": "our DFT code", "run_in": "r²SCAN+rVV10", "as_run": ["Our DFT code strained the relaxed crystal, in r²SCAN+rVV10."], "in_general": "The cell is strained slightly along each independent direction, its atoms are relaxed, and the elastic constants are read from the stresses, in the ground state's own method and magnetic order. The moduli are Hill's means for a dense polycrystal at 0 K. They say how a perfect crystal gives at first, and nothing of when it yields or breaks. Our DFT code, VASP or ABINIT gives the forces and stresses, and our own scripts fit the constants to them. Outside our DFT code they also relax the atoms, and they correct VASP's stress for its cutoff."}, "notes": ["Our DFT code strained the relaxed crystal, in r²SCAN+rVV10."], "structure": {"origin_choice": 2, "cell": {"a": 8.444}, "sites": [["Mn", "8a", 0.125, 0.125, 0.125], ["V", "16d", 0.5, 0.5, 0.5], ["O", "32e", 0.2617, 0.2617, 0.2617]], "relaxed_in": "r²SCAN+rVV10", "starting_structure": "a measured one from the Crystallography Open Database"}, "values": {"bulk_modulus_in_GPa": 181, "shear_modulus_in_GPa": 46, "Young's_modulus_in_GPa": 127}, "notes_on_the_results": {"notes": ["Elastic constants in GPa (atoms relaxed under strains of about 1%, averaged over magnetic domains): C₁₁ = 219, C₁₂ = 163, C₄₄ = 64.3.", "A polycrystal, by Hill's mean: bulk modulus 181 GPa, shear modulus 46.1 GPa, Young's modulus 127 GPa, Poisson's ratio 0.38."]}, "run_times": {"this_calculation": ["Our DFT code, r²SCAN+rVV10 relaxation in a fixed cell for the elastic constants, 5 runs (14 atoms, 12×12×12 k-mesh, spin-polarised): from 57 s (2 steps) to 8.8 min (5 steps) on 16 vCPUs, summing to 31 min."]}}